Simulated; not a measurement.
{"formula": "Nd3Ni13B2", "space_group": "P6/mmm", "property": "sound speeds, the Debye temperature, and rough estimates of the thermal conductivity", "method": {"name": "Christoffel's equation for sound, starting from the crystal as relaxed in BLYP", "program": "dft", "run_in": "BLYP", "by_quantity": ["Debye temperature, longitudinal speed of sound, transverse speed of sound: BLYP, from the elastic constants"], "in_general": "The elastic constants, from strained cells in the ground state's own method, give the speeds and the Debye temperature. Cahill's model gives the conductivity of a glass, and Slack's formula a rough one for the crystal, with no scattering calculated and the anharmonicity guessed from Poisson's ratio. In our test on 51 measured crystals, with r²SCAN's elastic constants, Slack's was typically off by a factor of 2.6, either way. The ground state's own program gives the stresses. Our own scripts fit the elastic constants to them, and apply the published formulas.", "caveats": ["Our PAW files hold the 4f electrons of Nd in the core, as those of a trivalent ion, so its 4f moments and levels are left out unless a method treats that shell by name."]}, "structure": {"cell": {"a": 5.126, "c": 11.103}, "sites": [["Nd", "1a", 0, 0, 0], ["Nd", "2e", 0, 0, 0.3291], ["Ni", "3g", 0.5, 0, 0.5], ["Ni", "4h", "1/3", "2/3", 0.3187], ["Ni", "6i", 0.5, 0, 0.1308], ["B", "2c", "1/3", "2/3", 0]], "relaxed_in": "BLYP", "starting_structure": "a measured one from the Crystallography Open Database"}, "values": {"longitudinal_sound_speed_of_a_polycrystal_in_km/s": 5.0, "shear_sound_speed_of_a_polycrystal_in_km/s": 2.6, "Debye_mean_of_the_sound_speeds_in_km/s": 2.91, "highest_sound_speed_in_any_direction_in_km/s": 5.35, "lowest_sound_speed_in_any_direction_in_km/s": 2.48, "acoustic_impedance_of_a_polycrystal_in_MRayl": 40.0, "Debye_temperature_from_the_elastic_constants_in_K": 359, "least_lattice_thermal_conductivity_at_300_K_by_Cahill's_model_in_W/(m_K)": 0.88, "lattice_thermal_conductivity_at_300_K_by_Slack's_formula_in_W/(m_K)": null}, "notes_on_the_results": {"notes": ["Sound, from the elastic constants by the DFT code's BLYP: in a polycrystal 5.00 km/s lengthwise and 2.60 in shear, from a bulk modulus of 128 GPa, a shear modulus of 54.1 GPa and a density of 8.00 g/cm³. Its acoustic impedance is 40.0 MRayl.", "The three waves' speeds in km/s are 4.99, 2.56 and 2.48 along a; 5.35, 2.48 and 2.48 along c. Over all directions they range from 2.48 to 5.35.", "Debye temperature: 359 K, from a mean speed of 2.91 km/s, which is over the single crystal's directions and weights the slowest waves most.", "Cahill's model gives 0.88 W/(m K) at 300 K for the conductivity that its lattice would have as a glass, which is roughly the least that it could have.", "In BLYP it is a metal, whose electrons carry and scatter heat, so Slack's estimate is left out."]}, "run_times": {"this_calculation": ["BLYP relaxation in a fixed cell for the elastic constants, 3 runs (36 atoms, 507 k-points, spin-polarised): from 2.5 min (4 steps) to 7.6 min (5 steps) on 16 vCPUs, summing to 14 min.", "BLYP relaxation in a fixed cell for the elastic constants, 2 runs (36 atoms, 507 k-points, spin-polarised, 5 steps): 13 min each on 32 vCPUs (AMD EPYC).", "Together these used 17 vCPU-hours."]}}